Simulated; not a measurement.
{"formula": "RbKMnCl4", "space_group": "P2_1/m", "property": "Bader charges", "method": {"name": "r²SCAN+U+rVV10 (U = 1.7 eV on Mn), with Bader's analysis of the density", "program": "our DFT code", "known_error": "In our tests on over 100 crystals, our DFT code's and VASP's mean charges of an element differed by 0.01 e in the median, and by about 0.3 e at most, in perchlorates, where our DFT code's match a calculation with all the electrons."}, "notes": ["A Bader charge is not an oxidation state: in a salt it's usually smaller, and in an alloy it also counts how the atoms share the space.", "Our own script averages the atoms' charges, and gives any maximum of the density on a bond between two like atoms of a non-metal or metalloid to those atoms.", "The remaining notes are on the crystal's structure and ground state.", "In our tests on five chlorides and bromides, the gap in r²SCAN with a U was up to 1.5 eV too narrow.", "r²SCAN+U+rVV10 can choose the wrong magnetic order, or give one to a crystal that really has none."], "caution": "The crystal's structure or ground state is in some doubt; see the notes after the results.", "values": {"mean_charges_e": {"Rb": 0.88, "K": 0.86, "Mn": 1.37, "Cl": -0.78}, "mean_basin_volumes_Å3": {"Rb": 28.3, "K": 21.3, "Mn": 13.6, "Cl": 36.1}}, "structure": {"cell": {"a": 7.124, "b": 7.011, "c": 8.88, "beta": 108.69}, "sites": [["Rb", "2e", 0.2298, 0.25, 0.4343], ["K", "2e", 0.2824, 0.25, 0.9462], ["Mn", "2e", 0.7277, 0.25, 0.8067], ["Cl", "2e", 0.9197, 0.25, 0.0769], ["Cl", "2e", 0.9171, 0.25, 0.6333], ["Cl", "4f", 0.5005, 0.495, 0.2486]], "relaxed_in": "r²SCAN+U+rVV10 (U = 1.7 eV on Mn)", "starting_structure": "a calculated one from the Alexandria database"}, "ground_state": {"method": "r²SCAN+U+rVV10", "program": "our DFT code", "energy_above_hull_meV_per_atom": 47, "magnetic_order": "antiferromagnetic", "kind_of_order_is_decided_in_this_method": false}, "notes_on_the_results": {"notes": ["The remaining notes are on the crystal's structure and ground state.", "The magnetic order is undecided, since the lowest states are too close to rank with confidence.", "The gap depends on the order: in r²SCAN+U+rVV10 and on the same k-points, another state, with a net moment of 5.0 μB per formula unit, has a gap that is 0.16 eV narrower."]}, "run_times": {"this_property": ["Our DFT code, r²SCAN+U+rVV10 single point with Bader charges (14 atoms, 96 k-points, spin-polarised): 56 s on 16 vCPUs (Intel Xeon)."]}}